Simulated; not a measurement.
{"material": "amorphous SiO₂/largely crystalline HfO₂ with an oxide layer of 75% Sn and 25% W", "family": "dipole layers between amorphous silica and largely crystalline hafnia", "design": {"dopant": "Sn", "codopant": "W", "share": 25}, "added_cations_1e14_per_cm2": {"Sn": 5.44, "W": 1.81}, "method": "Learned potentials made this structure. NEP89 quenched the two films, and PET-MAD relaxed them, and then, with every mass set to 25 u, melted the middle of the stack at 5000 K, held it at 3200 K for 4.5 ps, cooled it to 1400 K in 9 ps and then to 100 K, and relaxed it. r²SCAN at 500 eV (PAW, Γ point, dipole correction) then relaxed it for up to 12 steps, towards 0.12 eV/Å. Atoms tagged 0 stayed where the potentials put them, and those tagged 2 moved as one body. The undoped stacks' and crystalline oxides' values were calculated beforehand in the DFT code, with the same PAW files. A threshold shift is the vacuum step of a blank, which is the same stack with a layer of HfO₂, less this stack's.", "check_against_measurements": "This method missed its check: for six elements, differences between mean shifts were 0.32 V off, where 0.25 was allowed and predicting no change gives 0.44. That supports a large change's direction, and not its size. The other quantities are unchecked. No measured shift was compared for Sn. No measured shift was compared for W.", "limits": "There is no silicon channel, gate metal or fixed charge, and the layer was put at the interface by hand. The potentials have no explicit long-range electrostatics. PET-MAD's energies favour large dipoles more than r²SCAN's do, so it probably exaggerates differences between layers. The slab's free faces can set its gap. The melt's height is fixed by an assumed volume for each oxide, which the added thickness mostly repeats.", "note": "This is one small glass. Its step scatters from glass to glass by 0.6 to 1.2 V, depending on the layer, so only the mean of many is a prediction. A state's shares are as the DFT code divides it among the atoms, and another division would give other shares.", "zero_of_the_shifts": "The blank only adds HfO₂ to HfO₂, which should shift nothing, yet its vacuum step lies 0.26 ± 0.05 V from that of the stack with no layer, for an unknown cause. So the zero of these shifts is unsure by about that much, and those from the blank were mostly more negative than the measured ones. This layer's mean shift is negative from the blank and positive from the stack with no layer, so the calculation doesn't show which way it moves a threshold.", "threshold_shift_of_all_cells_V": {"mean": -0.111, "standard_error": 0.076, "cells": 116, "mean_from_the_stack_with_no_layer": 0.153}, "r2SCAN": {"vacuum_step_hafnia_less_silica_eV": -1.401, "slab_gap_eV": 3.011, "highest_filled_state_shares": {"Si": 0.0, "O": 0.96, "Hf": 0.04, "W": 0.0, "Sn": 0.0}, "lowest_empty_state_shares": {"Si": 0.02, "O": 0.42, "Hf": 0.03, "W": 0.51, "Sn": 0.02}, "threshold_shift_V": -0.621, "largest_force_left_eV_per_angstrom": 0.097, "dopants": {"Sn": {"effective_coordination_number": 4.6, "oxygen_bond_angstrom": 1.984, "share_of_its_oxygens_on_Si": 0.48, "share_of_its_oxygens_on_Hf": 0.32}, "W": {"effective_coordination_number": 4.55, "oxygen_bond_angstrom": 1.825, "share_of_its_oxygens_on_Si": 0.4, "share_of_its_oxygens_on_Hf": 0.3}}, "Si_O_Si_bridges": 39, "oxygens_on_one_Si": 18, "O_O_bonds": 0}, "structure_from_the_learned_potentials": {"cell_angstrom": [10.5, 10.5, 30.0], "elements": "Si O Si O Si O Si Si O O O Si O Si O O O Si O O O O Si O Si O O O O Si O O O O O O Si Si Si Si Si O O O O O Si O O O O O O O O O Si O O O Si Si O O O Si O Si O O Si Si O O Hf Hf O O Hf O Hf O O O O Hf Hf O Hf O Hf O O Hf O O O O O Hf O Hf O O O O Hf O O O O Hf O O Hf O O Hf Hf O O Hf O Hf Hf O Hf O O O Hf O O O Hf O O O O O O Hf Hf O O W O Sn O O Sn O O Sn O Sn O O O O O W O O Sn O O O Sn O", "tags": "01010000111111011111110110011001001011101000011110000010000101001101001012122112212112211222111221112121111122121111221112221212122122122212122211111111111111111111111111", "positions_angstrom": [[3.743, 9.258, 7.457], [6.138, 2.779, 10.9], [0.996, 9.025, 6.616], [3.507, 2.403, 11.091], [5.669, 6.847, 7.623], [3.729, 0.395, 7.671], [1.188, 6.043, 6.296], [9.689, 3.949, 6.065], [4.43, 9.731, 11.635], [10.224, 6.455, 11.941], [10.326, 9.986, 19.134], [8.696, 1.264, 9.502], [1.889, 0.065, 10.201], [0.653, 5.141, 11.68], [6.398, 7.084, 9.048], [9.017, 4.504, 14.791], [2.743, 4.656, 17.21], [7.529, 3.57, 11.032], [0.281, 4.639, 10.167], [9.756, 9.061, 12.203], [6.556, 3.385, 14.892], [0.335, 4.103, 12.922], [3.985, 4.706, 6.418], [10.384, 9.936, 14.912], [0.192, 4.31, 14.539], [5.349, 4.508, 5.492], [6.988, 3.467, 7.326], [8.7, 2.674, 10.338], [2.23, 2.491, 18.627], [10.188, 5.199, 8.73], [9.614, 4.097, 7.692], [1.322, 8.124, 10.747], [8.946, 6.193, 9.015], [3.477, 3.138, 6.656], [2.164, 5.64, 11.878], [4.702, 2.614, 8.738], [7.971, 3.416, 14.138], [5.022, 3.102, 14.359], [4.68, 3.115, 10.256], [4.295, 1.884, 7.353], [8.316, 9.267, 11.491], [2.595, 9.152, 6.308], [4.532, 5.652, 7.668], [8.241, 4.316, 5.359], [0.747, 9.041, 8.226], [4.465, 4.71, 10.336], [0.218, 8.26, 14.886], [7.955, 7.835, 10.832], [5.269, 7.004, 12.402], [8.18, 1.117, 6.321], [0.695, 7.567, 5.949], [9.844, 1.242, 8.331], [0.072, 10.287, 6.127], [0.232, 5.026, 5.479], [1.111, 8.063, 13.528], [2.716, 5.594, 5.892], [6.854, 4.629, 6.174], [5.634, 1.477, 6.541], [7.288, 1.22, 8.732], [7.867, 3.693, 12.597], [9.772, 1.103, 6.679], [5.155, 7.235, 15.844], [5.046, 8.304, 7.12], [3.22, 8.6, 8.85], [7.353, 5.12, 10.603], [7.659, 6.554, 9.904], [6.85, 6.189, 6.684], [1.783, 9.093, 9.517], [0.929, 5.877, 7.907], [10.278, 2.436, 5.881], [0.389, 7.928, 12.065], [7.044, 1.832, 7.236], [5.024, 10.131, 18.801], [3.025, 3.036, 22.628], [3.711, 1.17, 19.395], [1.776, 6.528, 24.214], [5.88, 4.782, 24.638], [5.172, 0.388, 16.181], [1.152, 9.94, 20.656], [0.63, 4.778, 24.641], [1.777, 3.03, 24.214], [2.116, 1.304, 20.792], [8.274, 3.029, 22.628], [4.849, 1.456, 20.997], [4.757, 3.105, 19.001], [9.688, 8.278, 23.11], [7.026, 3.03, 24.215], [4.888, 8.14, 17.218], [1.005, 2.978, 20.562], [0.632, 8.278, 24.634], [4.439, 8.282, 23.11], [5.554, 10.032, 22.825], [10.108, 4.757, 21.026], [3.667, 4.87, 19.095], [7.826, 10.21, 18.613], [0.632, 1.28, 24.637], [8.274, 6.533, 22.628], [10.079, 1.326, 20.953], [10.157, 3.108, 19.031], [3.804, 8.342, 19.206], [3.073, 4.784, 24.586], [6.104, 6.573, 20.73], [0.302, 6.526, 22.825], [7.456, 7.84, 20.202], [4.732, 8.123, 20.964], [2.12, 8.121, 20.619], [6.302, 9.651, 17.311], [2.517, 6.828, 18.448], [0.304, 3.03, 22.824], [3.023, 10.029, 22.626], [9.658, 1.337, 17.071], [9.689, 4.778, 23.111], [7.239, 4.883, 20.246], [2.04, 4.799, 20.289], [9.102, 1.229, 19.145], [8.569, 5.008, 17.413], [8.324, 1.284, 24.586], [1.775, 10.028, 24.211], [8.931, 8.433, 19.143], [1.092, 8.104, 16.233], [4.961, 6.385, 19.082], [9.689, 1.281, 23.11], [5.881, 1.28, 24.64], [7.025, 6.531, 24.213], [6.043, 3.086, 20.602], [3.074, 8.28, 24.585], [0.884, 6.577, 20.628], [3.073, 1.282, 24.579], [7.875, 7.948, 17.402], [8.32, 4.781, 24.583], [4.439, 4.782, 23.111], [3.724, 6.731, 15.312], [8.324, 8.281, 24.586], [8.273, 10.032, 22.629], [8.101, 6.404, 16.167], [5.553, 3.031, 22.826], [3.024, 6.531, 22.628], [5.882, 8.283, 24.637], [4.783, 4.757, 21.024], [0.3, 10.029, 22.824], [10.123, 8.284, 21.016], [4.441, 1.28, 23.109], [7.027, 10.031, 24.215], [5.553, 6.532, 22.823], [7.201, 9.639, 12.586], [3.769, 0.63, 14.955], [10.034, 6.575, 19.102], [3.077, 0.612, 11.684], [2.455, 0.845, 16.24], [8.66, 10.471, 10.455], [5.453, 8.836, 13.063], [6.177, 6.004, 16.061], [2.49, 0.991, 13.532], [2.176, 2.824, 16.64], [9.323, 7.474, 14.941], [4.077, 5.56, 12.032], [7.553, 2.325, 19.607], [2.571, 9.991, 19.134], [7.768, 10.353, 15.827], [4.551, 4.257, 13.397], [6.067, 8.27, 14.942], [9.234, 0.686, 15.498], [8.738, 1.96, 14.288], [0.664, 2.976, 15.359], [2.157, 6.467, 16.479], [5.018, 1.565, 13.764], [0.944, 5.564, 15.163], [3.887, 9.46, 14.347], [8.971, 4.746, 19.292], [3.927, 2.8, 15.547]]}, "structure_after_r2SCAN": {"cell_angstrom": [10.5, 10.5, 30.0], "elements": "Si O Si O Si O Si Si O O O Si O Si O O O Si O O O O Si O Si O O O O Si O O O O O O Si Si Si Si Si O O O O O Si O O O O O O O O O Si O O O Si Si O O O Si O Si O O Si Si O O Hf Hf O O Hf O Hf O O O O Hf Hf O Hf O Hf O O Hf O O O O O Hf O Hf O O O O Hf O O O O Hf O O Hf O O Hf Hf O O Hf O Hf Hf O Hf O O O Hf O O O Hf O O O O O O Hf Hf O O W O Sn O O Sn O O Sn O Sn O O O O O W O O Sn O O O Sn O", "tags": "01010000111111011111110110011001001011101000011110000010000101001101001012122112212112211222111221112121111122121111221112221212122122122212122211111111111111111111111111", "positions_angstrom": [[3.743, 9.258, 7.457], [6.148, 2.759, 10.894], [0.996, 9.025, 6.616], [3.518, 2.363, 11.082], [5.669, 6.847, 7.623], [3.729, 0.395, 7.671], [1.188, 6.043, 6.296], [9.689, 3.949, 6.065], [4.548, 9.716, 11.532], [10.263, 6.363, 11.969], [10.501, 9.832, 19.008], [8.7, 1.253, 9.495], [1.866, -0.013, 10.26], [0.712, 5.072, 11.658], [6.398, 7.084, 9.048], [9.154, 4.365, 14.725], [2.9, 4.489, 17.086], [7.536, 3.557, 11.011], [0.314, 4.618, 10.14], [9.821, 8.992, 12.164], [6.691, 3.186, 14.852], [0.432, 3.967, 12.846], [3.985, 4.706, 6.418], [10.604, 9.843, 14.847], [0.319, 4.153, 14.463], [5.349, 4.508, 5.492], [6.988, 3.467, 7.326], [8.712, 2.663, 10.327], [2.387, 2.334, 18.524], [10.188, 5.199, 8.73], [9.614, 4.097, 7.692], [1.308, 7.998, 10.659], [8.946, 6.193, 9.015], [3.477, 3.138, 6.656], [2.216, 5.589, 11.893], [4.702, 2.614, 8.738], [8.088, 3.292, 14.074], [5.157, 2.969, 14.292], [4.689, 3.094, 10.258], [4.295, 1.884, 7.353], [8.382, 9.244, 11.465], [2.595, 9.152, 6.308], [4.532, 5.652, 7.668], [8.241, 4.316, 5.359], [0.747, 9.041, 8.226], [4.466, 4.686, 10.342], [0.429, 8.174, 14.807], [7.964, 7.812, 10.839], [5.309, 6.967, 12.329], [8.18, 1.117, 6.321], [0.695, 7.567, 5.949], [9.844, 1.242, 8.331], [0.072, 10.287, 6.127], [0.232, 5.026, 5.479], [1.259, 7.994, 13.415], [2.716, 5.594, 5.892], [6.854, 4.629, 6.174], [5.634, 1.477, 6.541], [7.288, 1.22, 8.732], [7.904, 3.681, 12.569], [9.772, 1.103, 6.679], [5.347, 7.094, 15.684], [5.046, 8.304, 7.12], [3.22, 8.6, 8.85], [7.346, 5.106, 10.592], [7.654, 6.542, 9.901], [6.85, 6.189, 6.684], [1.777, 9.048, 9.51], [0.929, 5.877, 7.907], [10.278, 2.436, 5.881], [0.434, 7.839, 12.014], [7.044, 1.832, 7.236], [5.198, 9.964, 18.635], [3.193, 2.866, 22.491], [3.887, 1.002, 19.264], [1.945, 6.358, 24.077], [6.048, 4.612, 24.501], [5.335, 0.247, 16.042], [1.335, 9.768, 20.528], [0.798, 4.609, 24.504], [1.945, 2.86, 24.077], [2.299, 1.132, 20.671], [8.443, 2.859, 22.491], [5.037, 1.275, 20.854], [4.927, 2.945, 18.869], [9.856, 8.108, 22.973], [7.195, 2.86, 24.078], [5.09, 7.951, 17.085], [1.189, 2.804, 20.432], [0.8, 8.109, 24.497], [4.607, 8.112, 22.973], [5.722, 9.862, 22.688], [10.271, 4.584, 20.893], [3.845, 4.72, 18.977], [8.0, 10.058, 18.455], [0.8, 1.11, 24.5], [8.442, 6.363, 22.49], [10.252, 1.178, 20.818], [10.339, 2.95, 18.884], [3.996, 8.177, 19.062], [3.241, 4.614, 24.449], [6.284, 6.41, 20.606], [0.471, 6.357, 22.688], [7.634, 7.674, 20.069], [4.912, 7.958, 20.824], [2.289, 7.937, 20.462], [6.484, 9.488, 17.146], [2.739, 6.66, 18.284], [0.473, 2.86, 22.687], [3.191, 9.86, 22.489], [9.778, 1.228, 16.945], [9.858, 4.608, 22.974], [7.413, 4.716, 20.119], [2.21, 4.646, 20.161], [9.269, 1.074, 19.018], [8.72, 4.857, 17.304], [8.492, 1.114, 24.449], [1.944, 9.859, 24.074], [9.097, 8.28, 19.009], [1.359, 7.98, 16.105], [5.161, 6.209, 18.95], [9.858, 1.111, 22.973], [6.049, 1.11, 24.502], [7.193, 6.361, 24.076], [6.206, 2.921, 20.473], [3.242, 8.11, 24.448], [1.039, 6.413, 20.52], [3.241, 1.112, 24.442], [8.044, 7.783, 17.276], [8.489, 4.612, 24.446], [4.607, 4.612, 22.974], [3.92, 6.565, 15.153], [8.492, 8.111, 24.449], [8.441, 9.862, 22.492], [8.303, 6.253, 16.042], [5.721, 2.861, 22.689], [3.192, 6.361, 22.49], [6.05, 8.113, 24.5], [4.95, 4.593, 20.888], [0.469, 9.859, 22.687], [10.294, 8.117, 20.881], [4.609, 1.11, 22.972], [7.195, 9.861, 24.078], [5.721, 6.362, 22.686], [7.283, 9.652, 12.561], [3.897, 0.505, 14.872], [10.203, 6.406, 18.967], [3.152, 0.548, 11.639], [2.611, 0.702, 16.185], [8.716, 10.445, 10.428], [5.549, 8.798, 12.97], [6.392, 5.87, 15.828], [2.582, 0.895, 13.493], [2.298, 2.671, 16.552], [9.543, 7.383, 14.893], [4.13, 5.497, 12.066], [7.733, 2.174, 19.492], [2.756, 9.822, 19.022], [7.966, 10.218, 15.675], [4.72, 4.168, 13.362], [6.208, 8.202, 14.83], [9.413, 0.586, 15.358], [8.887, 1.848, 14.136], [0.784, 2.802, 15.267], [2.365, 6.307, 16.336], [5.121, 1.448, 13.66], [1.097, 5.393, 15.084], [3.978, 9.332, 14.247], [9.146, 4.573, 19.167], [4.046, 2.649, 15.458]]}, "run_times": ["melt and quench of 2 cells with the learned potential PET-MAD, 64 runs (170 atoms): 2,104 to 5,144 s each on 4 vCPUs (AMD EPYC, Intel Xeon).", "r²SCAN relaxation, 128 runs (170 atoms): 124 to 938 s each on 16 vCPUs (AMD EPYC, Intel Xeon).", "HSE06 single point, 3 runs (170 atoms): 432 to 1,078 s each on 16 vCPUs (AMD EPYC, Intel Xeon)."]}